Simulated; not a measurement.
{"formula": "LaPd2As2", "space_group": "I4/mmm", "property": "sound speeds, the Debye temperature, and rough estimates of the thermal conductivity", "method": {"name": "Christoffel's equation for sound, starting from the crystal as relaxed in LDA", "program": "dft", "run_in": "LDA", "by_quantity": ["Debye temperature, longitudinal speed of sound, transverse speed of sound: LDA, from the elastic constants"], "in_general": "The elastic constants, from strained cells in the ground state's own method, give the speeds and the Debye temperature. Cahill's model gives the conductivity of a glass, and Slack's formula a rough one for the crystal, with no scattering calculated and the anharmonicity guessed from Poisson's ratio. In our test on 51 measured crystals, with r²SCAN's elastic constants, Slack's was typically off by a factor of 2.6, either way. The ground state's own program gives the stresses. Our own scripts fit the elastic constants to them, and apply the published formulas."}, "values": {"longitudinal_sound_speed_of_a_polycrystal_in_km/s": 4.56, "shear_sound_speed_of_a_polycrystal_in_km/s": 2.24, "Debye_mean_of_the_sound_speeds_in_km/s": 2.5, "highest_sound_speed_in_any_direction_in_km/s": 4.76, "lowest_sound_speed_in_any_direction_in_km/s": 1.84, "acoustic_impedance_of_a_polycrystal_in_MRayl": 40.9, "Debye_temperature_from_the_elastic_constants_in_K": 281, "least_lattice_thermal_conductivity_at_300_K_by_Cahill's_model_in_W/(m_K)": 0.67, "lattice_thermal_conductivity_at_300_K_by_Slack's_formula_in_W/(m_K)": null}, "structure": {"cell": {"a": 4.249, "c": 10.278}, "sites": [["La", "2a", 0, 0, 0], ["Pd", "4d", 0, 0.5, 0.25], ["As", "4e", 0, 0, 0.3788]], "relaxed_in": "LDA", "starting_structure": "a calculated one from the Materials Project"}, "notes_on_the_results": {"notes": ["Sound, from the elastic constants by the DFT code's LDA: in a polycrystal 4.56 km/s lengthwise and 2.24 in shear, from a bulk modulus of 127 GPa, a shear modulus of 45.0 GPa and a density of 8.98 g/cm³. Its acoustic impedance is 40.9 MRayl.", "The three waves' speeds in km/s are 4.60, 2.51 and 1.97 along a; 4.43, 2.51 and 2.51 along c. Over all directions they range from 1.84 to 4.76.", "Debye temperature: 281 K, from a mean speed of 2.50 km/s, which is over the single crystal's directions and weights the slowest waves most.", "Cahill's model gives 0.67 W/(m K) at 300 K for the conductivity that its lattice would have as a glass, which is roughly the least that it could have.", "In LDA it is a metal, whose electrons carry and scatter heat, so Slack's estimate is left out."]}, "run_times": {"this_calculation": ["LDA relaxation in a fixed cell for the elastic constants, 4 runs (5 atoms, 16×16×16 k-mesh): from 22 s (3 steps) to 63 s (8 steps) on 16 vCPUs, summing to 2.8 min."]}}